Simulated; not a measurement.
{"formula": "TaV3Se8", "space_group": "R-3m", "property": "band gap", "method": {"name": "HSE06, without phonons or spin–orbit coupling", "program": "dft", "known_error": "In our tests HSE06 left no gap in two magnets that are measured to have one of about 1 eV or more."}, "notes": ["The calculation keeps the crystal's symmetry, so it could miss a gap that needs orbitals or charges to order, or atoms to pair.", "Spin–orbit coupling, which is left out, can open a gap in a partly filled 4d or 5d shell.", "The remaining notes are on the crystal's structure and ground state.", "Without a U, r²SCAN+rVV10 can turn an insulating sulfide or selenide with moments into a metal, as r²SCAN did GaV₄S₈ in our tests, though most such metals had no gap in HSE06 either.", "r²SCAN+rVV10 can give a metal moments that are too large, or that the real one lacks, and can choose the wrong order."], "caution": "The crystal's structure or ground state is in some doubt; see the notes after the results.", "values": {"band_gap_eV": 0.0}, "structure": {"cell": {"a": 6.917, "c": 18.927}, "sites": [["Ta", "3a", 0, 0, 0], ["V", "9e", 0.5, 0, 0], ["Se", "6c", 0, 0, 0.2533], ["Se", "18h", 0.1642, 0.8358, 0.5841]], "relaxed_in": "r²SCAN+rVV10", "starting_structure": "a calculated one from the Alexandria database"}, "ground_state": {"method": "r²SCAN+rVV10", "program": "dft", "energy_above_hull_meV_per_atom": 17, "band_gap_eV": 0.0, "band_gap_with_spin_orbit_eV": 0.0, "magnetic_order": "ferromagnetic", "kind_of_order_is_decided_in_this_method": false}, "notes_on_the_results": {"notes": ["Neither spin has a gap at the Fermi level in HSE06.", "The remaining notes are on the crystal's structure and ground state.", "The magnetic order is undecided, since the lowest states are too close to rank with confidence."]}, "run_times": {"this_property": ["HSE06 single point with band energies, 2 runs (12 atoms, 4×4×4 k-mesh, bands at 2 k-points, spin-polarised): 93 s to 2.0 min each on 16 vCPUs (AMD EPYC).", "PBEsol+U single point, 6 runs (12 atoms, 16 k-points, spin-polarised): 10 to 25 s each on 4 vCPUs (Intel Xeon), summing to 94 s.", "PBEsol+U search for the lowest filling of the orbitals (12 atoms, 16 k-points, spin-polarised, light settings): 3.8 min on 4 vCPUs (Intel Xeon).", "Together these used 79 vCPU-minutes."]}}